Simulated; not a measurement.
{"fragment": "H2", "formula": "H2", "covered_by": "dmpd*, 3 in the cell, or 1.8 a nm²", "abbreviations": {"dmpd": "2,4-dimethylpentadienyl, C7H11"}, "face": "Ru(10-15)", "about": "Part of a network of reactions for the thermal atomic layer deposition of Ru on itself. The slab was cut from the crystal at rev-vdW-DF2's lattice (a = 2.711, c = 4.276 Å), and is 7.2 Å thick, with its lowest 50% of atoms held. It has narrow (0001) terraces, between steps of both close-packed sorts. In rev-vdW-DF2's tests of this slab with Cl, CO and an adatom, a finer k-mesh than the energies' moved an energy of adsorption by up to 0.01 eV (0.6%), a wider cell (where the site was the same) by 0.01 eV (0.6%), and more held layers by 0.13 eV (7.0%), where the percentages are of those energies' mean size.", "method": "Plane-wave PAW DFT in our DFT code. rev-vdW-DF2 made the structures and vibrations, from starts that learned potentials proposed, and r²SCAN+rVV10, optB88-vdW and RPBE are single points on those structures. optB88-vdW is close kin to rev-vdW-DF2, so their agreement shows little. RPBE has no dispersion, so it binds large fragments too weakly, to the slab and to each other. A star marks what is adsorbed. Energies are electronic, with no zero-point energy unless they say so. PET-MAD ran with D3 dispersion. The slab is Ru100, with its lowest 50 atoms held, in a cell of 1.69 nm² by 25 Å, with a dipole correction. Its k-mesh is 2×2 shifted for structures and 2×2 shifted for energies, which are extrapolated from a Gaussian smearing of 0.2 eV. Each energy had a search for lower electronic states. rev-vdW-DF2's also tested for a magnet, and the other methods have spin only where it found one. In a bond or a structure the slab's atoms are marked (s) and the layer's (l), and z is from the slab's highest atom under the layer alone. Atoms count as bonded within 1.22 times the sum of their covalent radii plus 0.1 Å, and hollows of different stacking aren't told apart. Wavenumbers are with the slab held still, so by the reduced mass the stretch of a bond to one of its atoms is too low, by up to about half where that atom is much the lighter. The layer is held still too, so the stretch of a heavy atom's bond to one of its light atoms can be several times too low. The layer's copies are spectators, and whatever the equation names is added to them. Every structure has that same count, which stay whole on the slab but are arranged anew, and its energy is taken against the layer alone, as its own search arranged it, which needn't be the lowest way. What is added can squeeze the spectators into the rest of a small cell, which can cost more than on a wide face at this coverage. Only a metal atom that is added, bare or in a complex, may bond to spectators, and not if one of its ligands is their like. Any other bond to one counts as another species, and so as another step. Whether such a layer would form, or last at a process's temperature, isn't tested here.", "the_layer_alone_in_rev-vdW-DF2": {"copies_by_their_bonds": {"C to 1 Ru (×4); C to 2 Ru; H to 1 Ru": 1, "C to 1 Ru (×4)": 1, "C to 1 Ru (×2); C to 2 Ru (×3)": 1}}, "known_errors": ["Against 9 binding energies of H, O and small molecules on Ru, Rh and Ir, derived from measurements, the mean absolute error was 0.33 eV (29% of the mean size) in rev-vdW-DF2, 0.49 (43%) in r²SCAN+rVV10, 0.33 (29%) in optB88-vdW and 0.29 (25%) in RPBE. In rev-vdW-DF2, all of them were too strong. RPBE's error is mostly that of NH₃ and two alkanes, which it binds too weakly or not at all. In rev-vdW-DF2, 7 differences between them of over 0.2 eV (0.61 on average) were 25% off, and 100% had the right sign. So rev-vdW-DF2 missed our pass mark (0.2 eV and 25%, with differences under 50% off and 85% right in sign). Trends between faces are barely tested. No measured case had a halogen, a precursor or a large ligand, or was on Mo or a compound.", "That check is of clean faces. Among spectators only two values were checked, water's binding among O on Ru and CO's barrier to burning among O on Rh (with 0.44 of a layer, against the measured 0.5), and the mean absolute error was 0.18 eV (20% of the mean size) in rev-vdW-DF2, 0.33 (37%) in r²SCAN+rVV10, 0.18 (21%) in optB88-vdW and 0.27 (30%) in RPBE. These are too few for a pass.", "A lower arrangement may exist. A fragment that is no step's reactant has seldom had such a start.", "Of 161 random states and tops on covered faces, a search twice as long from another seed found one lower by over 0.1 eV for 29 (18%), by 1.12 eV at most, and only a higher one for 25. It found one for 1 of the 2 that had none.", "In 14 random cases with no spin in the narrower cells, VASP's r²SCAN+rVV10 gave the saddles' heights over their two ends within 0.008 eV of this program's on average (1.0% of their mean size), and 0.04 eV at worst."], "search": "The learned potential PET-MAD relaxed 56 starts, and then 32 changes to the lowest. The starts brought the free molecule down onto the layer or into a hole in it, or took its poses from the clean face, so a lower form may lie behind a barrier. Some were set aside, as it broke up (8 starts); it bonded to a spectator (1 start). Another learned potential relaxed the lowest again. DFT relaxed 5 of the proposed structures.", "reaction": "H2(g) → H2*", "its_energy_eV": {"covered": {"rev-vdW-DF2": -0.55, "r²SCAN+rVV10": -0.71, "optB88-vdW": -0.47, "RPBE": -0.31, "range": "0.40 eV, 78% of their mean size (0.24 eV without RPBE)", "signs": "agree"}, "clean": {"rev-vdW-DF2": -0.61, "r²SCAN+rVV10": -0.76, "optB88-vdW": -0.55, "RPBE": -0.41}}, "rise_from_the_clean_face_eV": {"rev-vdW-DF2": 0.06, "r²SCAN+rVV10": 0.05, "optB88-vdW": 0.07, "RPBE": 0.1, "range": "0.05 eV, of values near zero (0.02 eV without RPBE)", "signs": "agree"}, "in_rev-vdW-DF2": {"bonded": "H to 1 Ru (×2)", "bonded_on_the_clean_face": "H to 1 Ru (×2)", "bonds_to_the_slab_Å": {"H1–Ru(s)": [1.73], "H2–Ru(s)": [1.73]}, "own_bonds_Å": {"H1–H2": 0.96}, "bader_charge_e": -0.13, "bader_charges_e": {"H1": -0.06, "H2": -0.06}, "work_function_eV": {"the_layer_alone": 3.78, "with_it": 3.75}, "wavenumbers_cm-1": "180 257 477 675 1736 2042", "to_the_nearest_spectators_Å": ["H2–H(l) 2.90", "H2–H(l) 2.92", "H2–H(l) 4.12"], "structure_Å": "H1 0.00 0.00 1.60; H2 0.42 -0.86 1.59; Ru(s) -0.11 -0.55 -0.03; H(l) 1.60 -3.45 2.18; H(l) 3.16 0.12 1.36; H(l) -3.01 -3.07 2.19"}, "notes": ["Some of the clean face's values are from a cell of another width."], "doubts": ["Some of these results are doubtful; see the notes after them."], "notes_on_the_results": {"doubts": ["In rev-vdW-DF2 2 of 5 starts of H2* didn't stay as they were. The lowest of those became 2 H*, 0.60 eV below the given state, which may be short-lived.", "On PET-MAD 9 of 56 starts of H2* broke up, so it may split where it reaches the slab, as most of those starts put it in a ready hole in the layer. Its state is only the lowest that stayed whole.", "On PET-MAD 29 of 40 starts of H2* on the clean face broke up, so it may split as it lands. Its state is only the lowest that stayed whole."]}, "run_times": ["a search for a fragment's layers with the learned potential PET-MAD (190 atoms): 2,740 s on 16 vCPUs (AMD EPYC).", "anneals by molecular dynamics, and relaxations with a learned potential, and not DFT (154 atoms): 133 s on one shared H100.", "relaxations with a learned potential, and not DFT, 2 runs (154 to 156 atoms): 2 to 3 s each on one shared H100.", "rev-vdW-DF2 relaxation of a slab in our DFT code, 9 runs (154 to 156 atoms): 447 to 2,438 s each on 16 vCPUs (AMD EPYC, Intel Xeon).", "rev-vdW-DF2 single point on a slab in our DFT code, with a search for lower electronic states, 4 runs (154 to 156 atoms): 149 to 1,261 s each on 16 vCPUs (AMD EPYC, Intel Xeon).", "a search for a fragment's poses with the learned potential PET-MAD (102 atoms): 306 s on 16 vCPUs (AMD EPYC).", "a search for a fragment's poses among spectators with the learned potential PET-MAD (156 atoms): 1,771 s on 16 vCPUs (Intel Xeon).", "r²SCAN+rVV10 single point on a slab in our DFT code, with a search for lower electronic states, 3 runs (154 to 156 atoms): 421 to 999 s each on 16 vCPUs (AMD EPYC, Intel Xeon).", "optB88-vdW single point on a slab in our DFT code, with a search for lower electronic states, 3 runs (154 to 156 atoms): 91 to 149 s each on 16 vCPUs (AMD EPYC, Intel Xeon).", "RPBE single point on a slab in our DFT code, with a search for lower electronic states, 3 runs (154 to 156 atoms): 81 to 98 s each on 16 vCPUs (AMD EPYC, Intel Xeon).", "rev-vdW-DF2 force constants of an adsorbate by finite differences in our DFT code (156 atoms): 370 s on 16 vCPUs (AMD EPYC).", "rev-vdW-DF2 relaxation with a molecule's height held in our DFT code, with the learned potential PET-MAD choosing the steps, 2 runs (156 atoms): 422 to 800 s each on 16 vCPUs (AMD EPYC, Intel Xeon)."]}